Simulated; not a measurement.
{"formula": "Mn3Ta2O8", "space_group": "I4_1/a", "property": "the gap and the moments in HISS, a hybrid with two range separations", "method": {"name": "a middle-range hybrid, starting from the crystal as relaxed in r²SCAN+U (U = 1.7 eV on Mn)", "program": "dft", "run_in": "HISS", "in_general": "HISS has exact exchange only at middle range (Lucero et al., 2012). Spin–orbit coupling and zero-point motion are left out. Allowing for those, in our tests it usually beat HSE06 in main-group semiconductors above 1.5 eV (tetrahedral ones mostly within 0.3), copper and silver halides, and wide-gap ionic crystals, though there it stays too narrow. Narrower gaps were too wide, and transition-metal oxides' by up to 3 eV. The DFT code gives the levels and the moments, and our own scripts find the band edges among them.", "caveats": ["The authors of HISS fitted its three parameters partly to the band gaps of a small set of solids, and this crystal may have been among them."]}, "notes": ["The DFT code calculated the crystal as relaxed in r²SCAN+U, with no atom moved and in its magnetic order, in HISS, which has exact exchange only at middle range, on PBE: at most 36%, where two electrons are 0.8 Å apart, and none where they meet or are far apart."], "structure": {"origin_choice": 2, "cell": {"a": 11.274, "c": 9.83}, "sites": [["Mn", "4a", 0, 0.25, 0.125], ["Mn", "4b", 0, 0.25, 0.625], ["Mn", "16f", 0.1156, 0.0443, 0.4065], ["Ta", "16f", 0.0762, 0.0549, 0.8705], ["O", "16f", 0.0374, 0.3968, 0.0194], ["O", "16f", 0.0504, 0.3785, 0.466], ["O", "16f", 0.062, 0.4472, 0.7534], ["O", "16f", 0.1777, 0.4609, 0.2454]], "relaxed_in": "r²SCAN+U (U = 1.7 eV on Mn)", "starting_structure": "a measured one from the Crystallography Open Database"}, "values": {"band_gap_by_HISS_in_eV": 4.7, "excess_of_the_least_direct_gap_over_the_band_gap_by_HISS_in_eV": 0.03}, "notes_on_the_results": {"notes": ["Band gap (HISS): 4.70 eV, indirect, from the zone-boundary point k = (0.5, 0.5, 0.5) to Γ. The least direct gap is 4.72 eV, at Γ. r²SCAN+U's own gap is 2.91 eV, and its least direct gap is 2.93 eV. Here k is in the reciprocal axes of the conventional cell.", "Moments in HISS: Mn1 4.02 (3.96 before), Mn2 4.34 (4.30 before), Mn3 4.11 (4.07 before) μB, with a net moment of 0.00 μB per formula unit."]}, "run_times": {"this_calculation": ["HISS single point with band energies (52 atoms, 16 k-points, bands at 2 k-points, spin-polarised): 19 min on 32 vCPUs (Intel Xeon)."]}}